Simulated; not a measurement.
{"formula": "CoPd2Ag", "space_group": "P4/mmm", "property": "optical response and colour of a metal", "method": {"name": "r²SCAN", "program": "dft", "known_error": "In our tests on 21 metals, its reflectance near 633 nm missed the measured one by 4 percentage points in the median, but by 19 to 28 in copper, TiN and AuAl₂, and in an earlier test by 38 in VN."}, "notes": ["The spectrum is that of independent particles, without local fields or spin–orbit coupling. The free electrons' damping isn't calculated, but taken as 0.1 eV. The transitions between bands are smeared by 0.1 eV, and their lifetimes, which would smooth peaks and dips, are left out.", "A reflectance is a flat surface's at normal incidence, and the colour is that of its mirror reflection in daylight. They and ε are means over polarisations. The film is free-standing and has that mean ε, and the sunlight is AM1.5G. The sphere is far smaller than the wavelength, and a value for a range is a mean over photon energy.", "r²SCAN puts the filled d bands of Ag too high, so any transitions from them begin too low, in a true metal by some tenths of an eV. These are the figures of the magnetic order that is given, and can change much with that order. The plasma energy and colour can be far off if the moments are false.", "The lowest plasmon is taken as the first energy at which ε₁ rises through zero with an ε₂ under 2, or under 5 if that zero is sharp.", "The remaining notes are on the crystal's structure and ground state.", "r²SCAN puts the magnetic metals Cr, Fe and Co too low in energy beside many of their compounds, so one that has been made can seem unstable, most of all where that element is among its competing phases.", "r²SCAN can give a metal moments that are too large, or that the real one lacks, and can choose the wrong order."], "caution": "The crystal's structure or ground state is in some doubt; see the notes after the results.", "values": {"unscreened_plasma_energy_of_free_electrons_eV": 4.85, "least_unscreened_plasma_energy_over_polarisations_eV": 3.33, "polarisation_of_plasmon_and_onset": "across c", "lowest_plasmon_eV": null, "interband_onset_eV": null, "reflectance_percent": {"450 nm": 61, "550 nm": 67, "633 nm": 71, "650 nm": 71}, "permittivity_at_633_nm": {"ε1": -15, "ε2": 20}, "interband_ε2": {"0.5 eV": 96, "0.75 eV": 83, "1 eV": 44, "1.25 eV": 28, "1.5 eV": 32, "2 eV": 19, "3 eV": 9.6, "5 eV": 4.7}, "plasmonic_quality_−ε1/ε2_at_633_nm": 0.73, "colour_CIELAB": {"L*": 86, "a*": 0, "b*": 5, "C*": 5}, "sunlight_absorbed_by_an_opaque_piece_percent": 30, "daylight_through_a_10_nm_film_percent": 24, "width_of_hyperbolic_range_eV": 0.0, "absorption_of_a_small_sphere_in_water_um2_per_um3": {"400 to 700 nm": 18, "700 to 1350 nm": 3.8}, "mean_interband_ε2_from_800_to_2500_nm": 54}, "structure": {"cell": {"a": 2.804, "c": 7.49}, "sites": [["Co", "1a", 0, 0, 0], ["Pd", "2h", 0.5, 0.5, 0.2233], ["Ag", "1b", 0, 0, 0.5]], "relaxed_in": "r²SCAN", "starting_structure": "a calculated one from the Alexandria database"}, "ground_state": {"method": "r²SCAN", "program": "dft", "energy_above_hull_meV_per_atom": 36, "magnetic_order": "antiferromagnetic", "kind_of_order_is_decided_in_this_method": false}, "notes_on_the_results": {"notes": ["The free electrons' plasma energy is 4.85 eV (5.4 across c and 3.3 along c). The plasmon is given for light polarised across c, where the crystal conducts best. That polarisation's ε₁ first rises through zero at 7.71 eV, but with an ε₂ of 2.4 that is too damped to count as a plasmon. With such a loss a zero counts only if its width is under a fifth of its energy, and this one's width is more than that energy. That polarisation has no plasmon up to 24 eV.", "For light polarised across c, the ε₂ of the transitions between bands is already over 1 at 0.3 eV, the lowest energy that is looked at, so no onset is given.", "The absorption of a small sphere of it in water has no strong, clear peak between 0.5 and 5 eV, but rises to 108 μm² per μm³ by 5 eV. The sphere's plasmon needs ε₁ near −3.5 and a small ε₂.", "From 0.3 eV, the lowest energy that is looked at, to 0.73 eV, ε₁ is negative for one polarisation and positive for another, and that is the widest of several such stretches. But to count as hyperbolic it has to be larger in size than ε₂ in both, and no such range is 0.05 eV wide. Within that stretch it comes nearest at 0.48 eV, where ε is −124 + 111i across c and 58 + 130i along c.", "The remaining notes are on the crystal's structure and ground state.", "The magnetic order is undecided, since the lowest states are too close to rank with confidence."]}, "run_times": {"this_property": ["r²SCAN single point with independent-particle optics (8 atoms, 1,734 k-points, 867-point k-mesh for the optics, 142 bands, k·p interpolation between the k-points, spin-polarised): 1.8 min on 16 vCPUs (AMD EPYC)."]}}